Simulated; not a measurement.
{"formula": "Be4Si2O7(OH)2", "space_group": "Cmc2_1", "property": "Seebeck coefficient against doping and temperature", "of": {"carriers": "electrons"}, "method": {"name": "Boltzmann equation at a constant relaxation time, on HSE06's bands with spin–orbit coupling, as our own script fitted them to its levels and r²SCAN's", "program": "The DFT code and BoltzTraP2 26.3.1", "known_error": "In our only tests with gaps over 1 eV in r²SCAN, on three oxides and TiCoSb, whose gaps reach 2.2 eV, it fell short of all 14 measured coefficients, typically by a third."}, "notes": ["BoltzTraP2 interpolated the bands from 129 k-points that symmetry leaves distinct, and misses further points near the edges by about 3 meV.", "Each mass is that of one parabolic band with as many electrons and the same conductivity or Seebeck coefficient.", "The values without an axis are for grains of all orientations side by side.", "While one sign of carrier conducts, the coefficient depends on how the relaxation time changes with energy, and not on its length. The second set of values has scattering in proportion to the density of states, which in doped crystals missed measurements by more, nearly always falling short, and sometimes had the wrong sign.", "The highest power factor is sought among the dopings of 10¹⁷ to 10²¹ per cm³ that give the coefficient the carriers' own sign, and leave the Fermi level within 0.5 eV of the gap.", "Doping only moves the Fermi level in the static crystal's bands, which is crude at 10²¹ per cm³. Phonon drag and polarons are left out, and whether the crystal can be so doped or so heated isn't calculated.", "The remaining notes are on the crystal's structure and ground state.", "The gap in r²SCAN is typically 20 to 30% too narrow, by our tests."], "caution": "Some of these results are doubtful; see the notes after them.", "structure": {"cell": {"a": 8.703, "b": 15.224, "c": 4.564}, "sites": [["Be", "8b", 0.1723, 0.0528, 0], ["Be", "8b", 0.1737, 0.2797, 0.4949], ["H", "4a", 0, 0.1336, 0.7932], ["H", "4a", 0, 0.1997, 0.2804], ["Si", "8b", 0.1749, 0.3859, 0.9966], ["O", "4a", 0, 0.089, 0.9438], ["O", "4a", 0, 0.2439, 0.433], ["O", "4a", 0, 0.4159, 0.9345], ["O", "8b", 0.2065, 0.2905, 0.8448], ["O", "8b", 0.2085, 0.0429, 0.3499], ["O", "8b", 0.2098, 0.3757, 0.345]], "relaxed_in": "r²SCAN", "starting_structure": "a measured one from the Crystallography Open Database"}, "values": {"net_doping_per_cm3": [1e+18, 1e+19, 1e+20, 1e+21], "seebeck_coefficient_microvolt_per_K": {"300 K": [-409, -218, -71, null], "600 K": [-499, -304, -128, null], "900 K": [-553, -356, -171, null]}, "seebeck_coefficient_with_scattering_by_density_of_states_microvolt_per_K": {"300 K": [-360, -175, -47, null], "600 K": [-451, -257, -92, null], "900 K": [-504, -307, -129, null]}, "seebeck_coefficient_by_axis_microvolt_per_K": {"a": {"300 K": [-409, -218, -70, null], "600 K": [-499, -303, -128, null], "900 K": [-553, -356, -172, null]}, "b": {"300 K": [-409, -218, -71, null], "600 K": [-499, -303, -127, null], "900 K": [-552, -355, -170, null]}, "c": {"300 K": [-410, -218, -71, null], "600 K": [-500, -304, -128, null], "900 K": [-553, -356, -171, null]}}, "conductivity_over_relaxation_time_1e18_per_ohm_m_s": {"300 K": [0.053, 0.53, 5.2, null], "600 K": [0.052, 0.52, 5.1, null], "900 K": [0.051, 0.51, 5.0, null]}, "conductivity_over_relaxation_time_by_axis_1e18_per_ohm_m_s": {"a": {"300 K": [0.053, 0.53, 5.1, null], "600 K": [0.052, 0.52, 5.0, null], "900 K": [0.051, 0.51, 5.0, null]}, "b": {"300 K": [0.053, 0.53, 5.1, null], "600 K": [0.052, 0.51, 5.0, null], "900 K": [0.05, 0.5, 4.9, null]}, "c": {"300 K": [0.055, 0.55, 5.3, null], "600 K": [0.054, 0.54, 5.2, null], "900 K": [0.053, 0.52, 5.1, null]}}, "fermi_level_above_the_conduction_band_bottom_eV": {"300 K": [-0.06, 0.01, 0.14, null], "600 K": [-0.17, -0.04, 0.13, null], "900 K": [-0.3, -0.12, 0.1, null]}, "conductivity_mass_in_electron_masses": {"300 K": [0.53, 0.53, 0.54, null], "600 K": [0.54, 0.54, 0.55, null], "900 K": [0.55, 0.55, 0.56, null]}, "seebeck_mass_in_electron_masses": {"300 K": [0.52, 0.52, 0.52, null], "600 K": [0.52, 0.52, 0.53, null], "900 K": [0.53, 0.53, 0.53, null]}, "highest_power_factor_over_relaxation_time_1e10_W_per_m_K2_s": {"300 K": 3.0, "600 K": 8.3, "900 K": 15}, "doping_at_that_power_factor_per_cm3": {"300 K": 3e+19, "600 K": 1e+20, "900 K": 2e+20}, "seebeck_coefficient_at_that_power_factor_microvolt_per_K": {"300 K": -129, "600 K": -130, "900 K": -132}, "gap_of_these_bands_eV": 7.82}, "ground_state": {"method": "r²SCAN", "program": "dft", "energy_above_hull_meV_per_atom": 0, "magnetic_order": "none"}, "notes_on_the_results": {"notes": ["The bands are r²SCAN's, corrected by a fit to HSE06's own levels at 36 k-points. Near the edges the fit misses a point that is left out of it by about 1 meV, on average.", "The bands have a gap of 7.82 eV, against a gap of 6.63 eV in r²SCAN with spin–orbit coupling.", "Within 0.3 eV of their bottom, the conduction bands have minima at Γ (one valley).", "A null Seebeck coefficient at one doping is where the Fermi level would lie over 0.5 eV beyond the gap, which wasn't calculated."]}, "run_times": {"this_property": ["r²SCAN+SOC single point with band energies, 5 runs (34 atoms, 32 k-points): from 29 s (bands at 6 k-points) to 81 s (bands at 101 k-points) on 16 vCPUs (Intel Xeon), summing to 4.5 min.", "Gaussian-process model of a hybrid's correction to the bands, 3 runs: 1 s each on 4 vCPUs (AMD EPYC), summing to 3 s.", "HSE06+SOC single point with band energies, 2 runs (34 atoms, 12 k-points, light settings): 3.4 min (bands at 12 k-points) and 9.2 min (bands at 18 k-points) on 16 vCPUs (Intel Xeon).", "BoltzTraP2, band interpolation and Boltzmann transport (34 atoms, 30 bands, 129 irreducible k-points): 5 s on 4 vCPUs (AMD EPYC).", "BoltzTraP2, band interpolation and search for valleys (34 atoms, 30 bands, 129 irreducible k-points): 2 s on 4 vCPUs (AMD EPYC).", "Together these used 4.6 vCPU-hours."]}}